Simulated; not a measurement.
{"material": "amorphous SiO₂/largely crystalline HfO₂ with an oxide layer of 50% Tb and 50% Tm", "family": "dipole layers between amorphous silica and largely crystalline hafnia", "design": {"dopant": "Tb", "codopant": "Tm", "share": 50}, "added_cations_1e14_per_cm2": {"Tb": 3.63, "Tm": 3.63}, "method": "Learned potentials made this structure. NEP89 quenched the two films, and PET-MAD relaxed them, and then, with every mass set to 25 u, melted the middle of the stack at 5000 K, held it at 3200 K for 4.5 ps, cooled it to 1400 K in 9 ps and then to 100 K, and relaxed it. r²SCAN in our DFT code at 500 eV (PAW, Γ point, dipole correction) then relaxed it for up to 12 steps, towards 0.12 eV/Å. Atoms tagged 0 stayed where the potentials put them, and those tagged 2 moved as one body. The undoped stacks' and crystalline oxides' values were calculated beforehand in our DFT code, with the same PAW files. A threshold shift is the vacuum step of a blank, which is the same stack with a layer of HfO₂, less this stack's. The learned potential is poor for open 4f shells, so it melted Y in place of Tb, and only the DFT relaxation tells the two apart. There Tb is trivalent, with its 4f electrons held in the core, so their levels are left out of the gap. The learned potential is poor for open 4f shells, so it melted Lu in place of Tm, and only the DFT relaxation tells the two apart. There Tm is trivalent, with its 4f electrons held in the core, so their levels are left out of the gap.", "check_against_measurements": "This method missed its check: for six elements, differences between mean shifts were 0.32 V off, where 0.25 was allowed and predicting no change gives 0.44. That supports a large change's direction, and not its size. The other quantities are unchecked. No measured shift was compared for Tb. No measured shift was compared for Tm.", "limits": "There is no silicon channel, gate metal or fixed charge, and the layer was put at the interface by hand. The potentials have no explicit long-range electrostatics. PET-MAD's energies favour large dipoles more than r²SCAN's do, so it probably exaggerates differences between layers. The slab's free faces can set its gap. The melt's height is fixed by an assumed volume for each oxide, which the added thickness mostly repeats.", "note": "This is one small glass. Its step scatters from glass to glass by 0.6 to 1.2 V, depending on the layer, so only the mean of many is a prediction. A state's shares are as our DFT code divides it among the atoms, and another division would give other shares.", "caution": "Some of these results are doubtful; see the notes after them.", "zero_of_the_shifts": "The blank only adds HfO₂ to HfO₂, which should shift nothing, yet its vacuum step lies 0.26 ± 0.05 V from that of the stack with no layer, for an unknown cause. So the zero of these shifts is unsure by about that much, and those from the blank were mostly more negative than the measured ones.", "threshold_shift_of_all_cells_V": {"mean": -0.295, "standard_error": 0.077, "cells": 128, "mean_from_the_stack_with_no_layer": -0.03}, "r2SCAN": {"vacuum_step_hafnia_less_silica_eV": 1.134, "slab_gap_eV": 2.571, "highest_filled_state_shares": {"Si": 0.0, "O": 0.95, "Hf": 0.04, "Tb": 0.01, "Tm": 0.0}, "lowest_empty_state_shares": {"Si": 0.36, "O": 0.64, "Hf": 0.0, "Tb": 0.0, "Tm": 0.0}, "threshold_shift_V": -2.662, "largest_force_left_eV_per_angstrom": 0.111, "dopants": {"Tb": {"effective_coordination_number": 5.34, "oxygen_bond_angstrom": 2.27, "share_of_its_oxygens_on_Si": 0.23, "share_of_its_oxygens_on_Hf": 0.73}, "Tm": {"effective_coordination_number": 5.21, "oxygen_bond_angstrom": 2.214, "share_of_its_oxygens_on_Si": 0.56, "share_of_its_oxygens_on_Hf": 0.44}}, "Si_O_Si_bridges": 41, "oxygens_on_one_Si": 13, "O_O_bonds": 0}, "structure_from_the_learned_potentials": {"cell_angstrom": [10.5, 10.5, 29.0], "elements": "Si O O O O O O O O O Si O Si O O Si Si Si O O O O Si O O O O O Si O O Si O O O Si Si O O O O O O O O Si O Si O O Si Si Si O Si Si Si Si O O Si O O Si O O O Si O O Si O O O Hf Hf Hf O O Hf Hf O O O O Hf O O O Hf O O Hf O O O Hf O O Hf Hf Hf O Hf O O O O Hf O Hf O O O Hf Hf O O O O Hf O Hf O Hf O O O O Hf O O O O O O O Hf O O O O Hf Hf O O O O Tb O Tm O O O Tm O Tm O Tb O Tb Tm Tb O", "tags": "10111111100010110000100100100100111111000100100010111111100011001100011121121111111122221112121212122121122122222111212221212212122211211121122211111111111111111111", "positions_angstrom": [[5.59, 4.901, 12.212], [1.604, 3.578, 8.523], [8.974, 1.791, 9.382], [0.353, 2.404, 11.074], [7.046, 5.658, 11.994], [8.307, 9.8, 9.792], [3.488, 9.098, 12.801], [4.74, 5.463, 10.792], [5.791, 9.052, 10.255], [5.848, 6.997, 8.886], [1.526, 3.075, 6.99], [8.261, 9.441, 5.259], [9.615, 3.008, 10.204], [1.726, 1.472, 6.925], [9.629, 6.121, 11.525], [0.553, 6.918, 11.343], [8.939, 3.014, 5.905], [4.393, 4.19, 6.932], [9.164, 0.213, 7.382], [5.529, 4.785, 5.874], [3.264, 10.038, 10.402], [5.599, 0.946, 6.087], [9.341, 0.075, 5.764], [1.115, 2.696, 13.56], [7.541, 5.536, 7.443], [2.897, 3.779, 6.326], [1.001, 2.506, 20.178], [0.413, 10.182, 5.502], [8.28, 0.438, 8.702], [9.985, 4.379, 9.358], [4.138, 5.215, 8.165], [7.196, 8.347, 5.891], [1.451, 5.652, 10.611], [7.712, 8.717, 12.091], [0.78, 8.07, 10.09], [3.939, 8.776, 14.362], [1.627, 7.973, 8.715], [5.946, 3.335, 12.552], [1.435, 9.415, 7.742], [3.192, 10.084, 5.854], [8.231, 4.339, 5.202], [1.42, 0.24, 12.38], [5.116, 2.912, 7.628], [6.744, 0.899, 8.417], [8.026, 7.292, 9.804], [7.1, 5.345, 5.884], [7.702, 2.66, 6.929], [7.386, 6.855, 8.387], [3.462, 7.747, 9.183], [7.171, 6.848, 5.203], [0.995, 5.011, 9.162], [4.548, 6.201, 9.369], [3.035, 10.437, 11.999], [8.54, 3.612, 11.298], [4.374, 9.304, 9.505], [8.563, 5.094, 12.124], [7.424, 8.668, 10.54], [1.708, 10.411, 6.486], [7.702, 8.119, 7.42], [9.097, 1.572, 5.113], [1.552, 3.063, 15.125], [9.608, 1.021, 13.063], [4.488, 10.1, 8.083], [6.295, 1.896, 7.226], [1.276, 6.413, 8.185], [5.315, 7.964, 14.41], [5.653, 8.899, 5.909], [4.717, 10.113, 6.474], [10.487, 3.394, 6.416], [3.83, 1.244, 12.355], [0.513, 1.644, 12.516], [4.788, 5.382, 13.511], [4.639, 6.03, 23.887], [9.25, 7.744, 18.229], [2.406, 7.653, 19.738], [6.078, 9.533, 22.36], [10.341, 2.585, 18.258], [0.969, 6.038, 20.236], [4.197, 5.991, 16.781], [7.528, 0.719, 19.739], [10.2, 6.018, 18.444], [1.345, 7.41, 18.03], [6.302, 2.48, 20.174], [4.003, 8.144, 18.83], [2.197, 6.032, 23.835], [0.828, 2.532, 22.355], [9.89, 9.532, 23.886], [4.963, 0.783, 22.069], [3.516, 2.764, 19.587], [7.849, 0.836, 16.159], [5.152, 3.148, 15.841], [10.212, 7.782, 22.072], [5.165, 6.488, 18.576], [4.964, 7.781, 22.073], [3.771, 0.57, 18.232], [10.213, 4.283, 22.07], [8.977, 4.555, 15.758], [2.197, 2.532, 23.828], [8.802, 2.484, 19.609], [8.744, 4.28, 23.464], [6.081, 2.532, 22.365], [7.546, 4.266, 19.66], [9.89, 6.031, 23.886], [7.785, 7.907, 19.702], [9.314, 0.943, 17.425], [4.963, 4.281, 22.072], [2.239, 0.78, 21.873], [1.232, 1.008, 18.101], [0.829, 6.033, 22.36], [2.198, 9.536, 23.833], [3.491, 4.279, 23.461], [7.448, 2.534, 23.842], [7.491, 4.277, 21.879], [3.521, 5.81, 19.71], [2.28, 4.293, 19.835], [5.313, 5.075, 15.436], [7.491, 0.787, 21.88], [6.419, 9.58, 20.283], [7.49, 7.782, 21.878], [4.638, 9.531, 23.884], [3.491, 0.78, 23.458], [6.083, 4.479, 18.278], [6.078, 6.03, 22.362], [8.883, 4.499, 13.594], [3.492, 7.78, 23.462], [7.448, 9.535, 23.833], [6.681, 0.926, 17.778], [2.241, 4.283, 21.874], [1.468, 9.536, 20.012], [8.743, 7.781, 23.462], [9.892, 2.53, 23.884], [10.212, 0.781, 22.068], [2.326, 4.468, 15.123], [8.139, 2.625, 15.378], [4.639, 2.529, 23.887], [8.76, 5.915, 19.882], [1.1, 4.332, 18.227], [2.46, 0.95, 19.678], [7.448, 6.033, 23.835], [8.904, 9.772, 19.691], [6.288, 6.092, 20.289], [2.241, 7.781, 21.878], [0.828, 9.532, 22.359], [8.744, 0.781, 23.463], [2.622, 1.864, 15.469], [7.207, 5.433, 15.634], [6.639, 7.689, 18.164], [0.714, 9.766, 15.919], [10.43, 9.525, 18.081], [8.446, 9.615, 15.159], [2.645, 0.015, 16.484], [0.748, 7.706, 12.704], [2.718, 8.182, 15.203], [8.954, 4.292, 17.844], [7.842, 2.426, 13.281], [10.311, 5.965, 16.248], [4.574, 1.805, 14.22], [6.605, 0.858, 14.156], [5.108, 2.462, 18.108], [4.238, 10.276, 15.011], [2.035, 6.346, 16.13], [6.84, 9.243, 13.886], [10.462, 9.401, 14.019], [0.201, 3.071, 16.053]]}, "structure_after_r2SCAN": {"cell_angstrom": [10.5, 10.5, 29.0], "elements": "Si O O O O O O O O O Si O Si O O Si Si Si O O O O Si O O O O O Si O O Si O O O Si Si O O O O O O O O Si O Si O O Si Si Si O Si Si Si Si O O Si O O Si O O O Si O O Si O O O Hf Hf Hf O O Hf Hf O O O O Hf O O O Hf O O Hf O O O Hf O O Hf Hf Hf O Hf O O O O Hf O Hf O O O Hf Hf O O O O Hf O Hf O Hf O O O O Hf O O O O O O O Hf O O O O Hf Hf O O O O Tb O Tm O O O Tm O Tm O Tb O Tb Tm Tb O", "tags": "10111111100010110000100100100100111111000100100010111111100011001100011121121111111122221112121212122121122122222111212221212212122211211121122211111111111111111111", "positions_angstrom": [[5.508, 5.021, 12.037], [1.604, 3.578, 8.523], [8.974, 1.828, 9.26], [0.308, 2.574, 10.88], [6.96, 5.762, 11.715], [8.278, 9.853, 9.841], [3.466, 9.235, 12.553], [4.582, 5.541, 10.711], [5.746, 9.078, 10.248], [5.848, 6.997, 8.886], [1.526, 3.075, 6.99], [8.261, 9.441, 5.259], [9.569, 3.116, 9.995], [1.726, 1.472, 6.925], [9.59, 6.252, 11.256], [0.569, 6.937, 11.277], [8.939, 3.014, 5.905], [4.393, 4.19, 6.932], [9.164, 0.213, 7.382], [5.529, 4.785, 5.874], [3.161, 10.104, 10.229], [5.599, 0.946, 6.087], [9.341, 0.075, 5.764], [1.071, 2.733, 13.322], [7.541, 5.536, 7.443], [2.897, 3.779, 6.326], [0.798, 3.325, 19.611], [0.413, 10.182, 5.502], [8.28, 0.438, 8.702], [9.961, 4.471, 9.124], [4.138, 5.215, 8.165], [7.196, 8.347, 5.891], [1.436, 5.649, 10.548], [7.597, 8.78, 12.133], [0.814, 8.098, 10.051], [3.81, 8.957, 14.138], [1.639, 7.991, 8.685], [5.834, 3.446, 12.292], [1.435, 9.415, 7.742], [3.192, 10.084, 5.854], [8.231, 4.339, 5.202], [1.308, 0.312, 12.119], [5.116, 2.912, 7.628], [6.744, 0.899, 8.417], [7.999, 7.376, 9.78], [7.1, 5.345, 5.884], [7.702, 2.66, 6.929], [7.386, 6.855, 8.387], [3.457, 7.77, 9.124], [7.171, 6.848, 5.203], [0.998, 5.048, 9.094], [4.498, 6.269, 9.308], [2.931, 10.57, 11.803], [8.407, 3.767, 10.943], [4.345, 9.333, 9.496], [8.486, 5.237, 11.788], [7.376, 8.709, 10.571], [1.708, 10.411, 6.486], [7.702, 8.119, 7.42], [9.097, 1.572, 5.113], [1.515, 3.257, 14.824], [9.492, 1.15, 12.76], [4.488, 10.1, 8.083], [6.295, 1.896, 7.226], [1.306, 6.442, 8.123], [5.11, 8.032, 14.304], [5.653, 8.899, 5.909], [4.717, 10.113, 6.474], [10.487, 3.394, 6.416], [3.696, 1.402, 12.111], [0.428, 1.728, 12.282], [4.751, 5.556, 13.314], [4.405, 6.769, 23.297], [8.945, 8.419, 17.637], [2.139, 8.367, 19.13], [5.843, 10.272, 21.771], [10.193, 3.23, 17.808], [0.731, 6.769, 19.643], [3.947, 6.378, 16.363], [7.436, 1.396, 19.195], [9.938, 6.733, 17.87], [1.033, 8.089, 17.472], [6.096, 3.215, 19.567], [3.563, 8.865, 17.878], [1.963, 6.771, 23.246], [0.593, 3.271, 21.765], [9.655, 10.271, 23.297], [4.729, 1.522, 21.479], [3.285, 3.536, 18.982], [7.709, 1.278, 15.82], [5.156, 3.555, 15.405], [9.978, 8.521, 21.483], [4.885, 7.227, 17.98], [4.73, 8.52, 21.484], [3.673, 1.169, 17.948], [9.979, 5.022, 21.481], [8.907, 4.997, 15.263], [1.963, 3.271, 23.239], [8.611, 3.22, 19.157], [8.509, 5.02, 22.874], [5.846, 3.271, 21.776], [7.344, 4.951, 19.075], [9.655, 6.77, 23.297], [7.492, 8.596, 19.122], [9.05, 1.561, 17.226], [4.729, 5.02, 21.483], [2.005, 1.519, 21.284], [1.074, 1.67, 17.634], [0.594, 6.772, 21.771], [1.963, 10.275, 23.244], [3.257, 5.018, 22.872], [7.214, 3.274, 23.253], [7.257, 5.016, 21.29], [3.326, 6.644, 19.243], [2.1, 5.078, 19.255], [5.342, 5.507, 15.229], [7.256, 1.526, 21.29], [6.2, 10.295, 19.693], [7.256, 8.521, 21.289], [4.404, 10.27, 23.295], [3.257, 1.519, 22.869], [5.95, 5.209, 17.566], [5.843, 6.77, 21.773], [8.905, 4.61, 13.194], [3.258, 8.519, 22.873], [7.214, 10.274, 23.244], [6.457, 1.456, 17.312], [2.007, 5.022, 21.285], [1.268, 10.239, 19.451], [8.508, 8.52, 22.873], [9.657, 3.269, 23.294], [9.978, 1.52, 21.479], [2.202, 4.693, 14.657], [8.038, 3.022, 15.0], [4.404, 3.268, 23.298], [8.523, 6.602, 19.312], [0.996, 5.129, 17.585], [2.27, 1.711, 19.183], [7.214, 6.772, 23.246], [8.707, 10.358, 19.284], [6.043, 6.84, 19.656], [2.006, 8.52, 21.289], [0.594, 10.271, 21.769], [8.509, 1.52, 22.874], [2.651, 2.137, 15.251], [7.234, 5.96, 15.027], [6.329, 8.441, 17.528], [0.671, 10.38, 15.576], [10.237, 10.17, 17.65], [8.393, 9.966, 15.049], [2.708, 0.149, 16.307], [0.77, 7.655, 12.661], [2.465, 8.563, 14.902], [8.823, 4.901, 17.33], [7.781, 2.588, 12.949], [10.084, 6.567, 15.626], [4.512, 2.086, 13.932], [6.548, 1.087, 13.92], [4.916, 3.044, 17.616], [4.263, 10.445, 14.727], [1.825, 6.56, 15.663], [6.69, 9.39, 13.946], [10.376, 9.514, 13.906], [0.117, 3.454, 15.683]]}, "notes_on_the_results": {"known_limit": "Where our DFT code holds a lanthanide's 4f shell in the core, it uses pslibrary's PAW files with an added f projector. That projector was set by agreement with VASP, so a repeat in VASP isn't wholly independent. "}, "run_times": ["melt and quench of 2 cells with the learned potential PET-MAD, 64 runs (164 atoms): 1,967 to 5,433 s each on 4 vCPUs (AMD EPYC, Intel Xeon).", "r²SCAN relaxation in our DFT code, 128 runs (164 atoms): 155 to 978 s each on 16 vCPUs (AMD EPYC, Intel Xeon).", "HSE06 single point in our DFT code, 4 runs (164 atoms): 608 to 1,750 s each on 16 vCPUs (AMD EPYC, Intel Xeon)."]}